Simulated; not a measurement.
{"formula": "Y2RhSn2", "space_group": "C2/m", "property": "electric field gradients and quadrupole couplings", "method": {"name": "r²SCAN", "program": "dft", "known_error": "In our tests on 74 crystals, 83 quadrupole couplings of various elements lay typically 10% from the measured ones, and within 25% four times in five, though small ones can be far off."}, "notes": ["The gradients are for atoms at rest. Vzz is the tensor's principal value of largest size. A site's number counts its element's sites in the structure's order.", "Spin–orbit coupling is left out, which can move the gradients at and beside Sn. In our tests it moved some heavy elements' by next to nothing, and Bi's in Bi₂Se₃ by over half."], "caution": "Some of these results are doubtful; see the notes after them.", "structure": {"cell": {"a": 10.936, "b": 4.492, "c": 10.914, "beta": 116.15}, "sites": [["Y", "4i", -0.001, 0, 0.1693], ["Y", "4i", 0.1859, 0, 0.6247], ["Rh", "4i", 0.2776, 0, 0.1693], ["Sn", "4i", 0.3448, 0, 0.9477], ["Sn", "4i", 0.4716, 0, 0.618]], "relaxed_in": "r²SCAN", "starting_structure": "a calculated one from the Alexandria database"}, "values": {"sites": {"Y1": {"Vzz_1e21_V_per_m2": -5.17, "asymmetry": 0.56}, "Y2": {"Vzz_1e21_V_per_m2": -1.73, "asymmetry": 0.93}, "Rh": {"Vzz_1e21_V_per_m2": 6.02, "asymmetry": 0.6, "Vzz_axis": "towards a neighbouring Sn"}, "Sn1": {"Vzz_1e21_V_per_m2": 17.8, "asymmetry": 0.44}, "Sn2": {"Vzz_1e21_V_per_m2": 15.5, "asymmetry": 0.16}}}, "ground_state": {"method": "r²SCAN", "program": "dft", "energy_above_hull_meV_per_atom": 0, "magnetic_order": "none"}, "notes_on_the_results": {"notes": ["By Löwdin's projections, Rh's d orbitals hold 8.47 electrons, and dxy + dx²−y² − (dxz + dyz)/2 − dz² is −0.02, with z along the axis of Vzz. These counts move charge from anions to cations, so they compare only between sites with like neighbours, and to about 0.03 electron. A positive imbalance makes Vzz more positive, but uneven p orbitals, which aren't counted, often outweigh it.", "At Y1, Y2, Sn1 and Sn2, a coarser mesh of k-points may change the gradient by up to a quarter, or by 0.04 × 10²¹ V/m² where it is small.", "Where the asymmetry is near 1, Vzz's sign and axis say little."]}, "run_times": {"this_property": ["r²SCAN single point with electric field gradients, 2 runs (10 atoms): 27 s (960 k-points) and 33 s (1,620 k-points) on 16 vCPUs (AMD EPYC).", "r²SCAN single point (10 atoms, 450 k-points): 20 s on 16 vCPUs (AMD EPYC).", "Together these used 21 vCPU-minutes."]}}